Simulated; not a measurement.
{"formula": "Y4PtAsSe2", "space_group": "P2/m", "property": "relaxed structure and formation energy", "method": {"name": "r²SCAN", "program": "dft", "known_error": "On compounds other than oxides and halides in our tests, it missed measured formation enthalpies by 0.06 eV per atom and volumes by 1.6% on average. Its competing phases and elements may have used any of our builds. Put on one zero, their energies agreed within 0.13 meV per atom in nine of ten, but about one magnetic run in fifty ended in another state."}, "notes": ["A learned potential took the relaxation's first steps, and DFT finished it. No distortion of lower symmetry was looked for, except any that an order of spins or orbitals brings, so the crystal may be unstable against one.", "The values with spin–orbit coupling rest on a further run, with no atom moved. All the others leave it out.", "The hull is built from a list of measured and predicted phases of these elements, in the same method. Most of those were relaxed by a learned potential and then loosely by DFT, which in a few left the potential's cell as it was.", "In our tests the cohesive energies of 22 transition metals missed by 0.4 eV per atom on average, and a compound carries its elements' errors in proportion.", "The states at the Fermi level are averaged over about 0.1 eV.", "A label such as Y1 counts that element's sites, in the structure's order.", "Our list of phases has no other structure of this formula, so none was compared."], "structure": {"cell": {"a": 7.092, "b": 4.061, "c": 7.216, "beta": 109.24}, "sites": [["Y", "2m", 0.2515, 0, 0.7612], ["Y", "2n", 0.237, 0.5, 0.2327], ["Pt", "1a", 0, 0, 0], ["As", "1e", 0.5, 0.5, 0], ["Se", "1f", 0, 0.5, 0.5], ["Se", "1g", 0.5, 0, 0.5]], "relaxed_in": "r²SCAN", "before_relaxation": {"source": "a calculated one from the Alexandria database", "space_group": "P2/m", "cell": {"a": 7.125, "b": 4.07, "c": 7.218, "beta": 109.01}, "sites": [["Y", "2m", 0.2518, 0, 0.7607], ["Y", "2n", 0.2399, 0.5, 0.2352], ["Pt", "1a", 0, 0, 0], ["As", "1e", 0.5, 0.5, 0], ["Se", "1f", 0, 0.5, 0.5], ["Se", "1g", 0.5, 0, 0.5]]}}, "values": {"formation_energy_eV_per_atom": -1.788, "energy_above_hull_meV_per_atom": 60, "cohesive_energy_eV_per_atom": 5.55, "band_gap_eV": 0.0, "states_at_fermi_level_per_eV_per_atom": 0.6, "unenhanced_sommerfeld_coefficient_mJ_per_K2_per_mol_of_atoms": 1.41, "density_g_per_cm3": 6.63, "volume_Å3_per_atom": 24.53, "magnetic_order": "none", "formation_energy_with_spin_orbit_eV_per_atom": -1.787, "band_gap_with_spin_orbit_eV": 0.0, "states_at_fermi_level_with_spin_orbit_per_eV_per_atom": 0.59, "dimensions_of_bonding": 3, "is_polar": false, "nearest_neighbours_Å": {"Y–Pt": 2.81, "Y–As": 2.86, "Y–Se": 2.94}, "neighbours": {"Y1": "1 Pt at 2.86 Å, 2 As at 2.86 Å and 3 Se (2 at 2.94 and 1 at 2.97 Å)", "Y2": "2 Pt at 2.81 Å, 1 As at 2.89 Å and 3 Se (1 at 2.95 and 2 at 2.99 Å)", "Pt": "6 Y (4 at 2.81 and 2 at 2.86 Å) [octahedron]", "As": "6 Y (4 at 2.86 and 2 at 2.89 Å)", "Se1": "6 Y (4 at 2.94 and 2 at 2.95 Å)", "Se2": "6 Y (2 at 2.97 and 4 at 2.99 Å)"}, "shortest_distances_of_other_pairs_Å": {"Y–Y": 3.89}, "lowest_mixture_of_other_formulas": [{"formula": "Y2AsSe", "space_group": "R-3m", "share_of_atoms": 0.5, "formation_energy_eV_per_atom": -1.984, "structure_is_by_analogy": true}, {"formula": "Y6PtSe5", "space_group": "C2/m", "share_of_atoms": 0.3, "formation_energy_eV_per_atom": -1.953, "structure_is_from": "Alexandria"}, {"formula": "YPt", "space_group": "Pnma", "share_of_atoms": 0.2, "formation_energy_eV_per_atom": -1.351, "structure_is_from": "the Materials Project"}], "energy_above_that_mixture_meV_per_atom": 60}, "notes_on_the_results": {"notes": ["Through its 2 As and 3 Se, Y1 shares edges with 8 Y, and corners with 9 Y (Y–As/Se–Y 86 to 180°). Through its 1 As and 3 Se, Y2 shares edges with 5 Y, and corners with 10 Y (Y–As/Se–Y 85 to 180°). That count leaves out Pt.", "The formation energy is relative to hcp Y (ferromagnetic in r²SCAN, unlike the real metal; the moments lower that metal by about 40 meV per Y atom), fcc Pt, black As (not its usual form) and trigonal Se.", "No lower state came from starting with parallel or opposed spins."]}, "run_times": {"relaxation_and_ground_state": ["The learned potential PET-MAD, first guess at the structure, which DFT may not use (8 atoms): 12 s on 4 vCPUs (AMD EPYC).", "r²SCAN single point, 9 runs (8 atoms): from 10 s (168 k-points, light settings) to 34 s (168 k-points, spin-polarised, light settings) on 4 vCPUs (AMD EPYC), summing to 3.1 min.", "r²SCAN single point, 3 runs: from 10 s (8 atoms, 420 k-points) to 20 s (16 atoms, 84 k-points, spin-polarised, light settings) on 16 vCPUs, summing to 49 s.", "r²SCAN relaxation, 2 runs (8 atoms, 5 steps): 11 s (200 k-points) and 26 s (420 k-points) on 16 vCPUs.", "r²SCAN single point with band energies (8 atoms, 240 k-points, bands at 324 k-points): 12 s on 16 vCPUs (AMD EPYC).", "r²SCAN single point with density of states (8 atoms, 96 k-points, 768-point k-mesh for the density of states): 11 s on 16 vCPUs (AMD EPYC).", "r²SCAN+SOC single point with density of states (8 atoms, 96 k-points, 768-point k-mesh for the density of states): 27 s on 16 vCPUs (Intel Xeon).", "Together these used 50 vCPU-minutes."]}}